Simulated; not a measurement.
{"formula": "CsNa2PuF6", "space_group": "R3", "property": "effective masses", "method": {"name": "r²SCAN without spin–orbit coupling or phonons, as the bare bands' conductivity masses, averaged over each edge's carriers at 300 K", "program": "The DFT code and BoltzTraP2 26.3.1"}, "notes": ["A carrier's mass is the harmonic mean over directions.", "The distance to the next band is the least at one k-point, among the states within 0.1 eV of the edge.", "The masses are averaged over magnetic domains.", "A density-of-states mass is that of one band with both spins which would hold as many carriers.", "The moments are held in their order, which a real crystal may have lost at 300 K. Another order, even of nearly the same energy, can halve or double a heavy mass.", "Values are capped at 50 mₑ. A heavier mass is only rough, and the interpolation's noise can make it far too light.", "In reality an actinide's 5f bands are much changed by spin–orbit coupling and by correlation, which are left out, so the figures for any edge that is made of them are only a rough guide.", "Coordinates of k are in the reciprocal axes of the conventional cell.", "The remaining notes are on the crystal's structure and ground state.", "A partly filled 5f shell has several states in r²SCAN, and a calculation can end in one that is up to 0.1 eV per atom above the lowest, with another gap and another ranking of the magnetic orders.", "r²SCAN puts the filled 5f levels of plutonium too high and the empty ones too low, so the real gap may be much wider than r²SCAN's, as it was by 1.5 to 2 eV in our tests of three dioxides.", "With spin–orbit coupling a gap in r²SCAN is usually too narrow, so it needn't be nearer the real one than the gap without.", "r²SCAN can choose the wrong magnetic order, or give one to a crystal that really has none."], "caution": "Some of these results are doubtful; see the notes after them.", "values": {"electron_mass_mₑ": "over 50", "electron_masses_by_direction_mₑ": {"in the ab plane": "over 50", "along c": "over 50"}, "electron_density_of_states_mass_mₑ": 23, "effective_density_of_conduction_states_at_300_K_per_cm3": 2.7e+21, "conduction_bottom_at": "zone-boundary point k = (0, 0.5, 1)", "distance_to_the_next_conduction_band_of_its_spin_eV": 0.09, "distance_to_the_conduction_bottom_of_the_other_spin_eV": 1.15, "hole_mass_mₑ": "over 50", "hole_masses_by_direction_mₑ": {"in the ab plane": "over 50", "along c": "over 50"}, "hole_density_of_states_mass_mₑ": 34, "effective_density_of_valence_states_at_300_K_per_cm3": 4.9e+21, "valence_top_at": "zone-boundary point k = (0.5, 0, 0.5)", "distance_to_the_next_valence_band_of_its_spin_eV": 0.12, "distance_to_the_valence_top_of_the_other_spin_eV": "over 3"}, "structure": {"cell": {"a": 6.132, "c": 15.996}, "sites": [["Cs", "3a", 0, 0, 0], ["Na", "3a", 0, 0, 0.2304], ["Na", "3a", 0, 0, 0.7426], ["Pu", "3a", 0, 0, 0.5323], ["F", "9b", 0.0041, 0.3542, 0.4816], ["F", "9b", 0.1474, 0.7829, 0.3004]], "relaxed_in": "r²SCAN", "starting_structure": "a calculated one from the Alexandria database"}, "ground_state": {"method": "r²SCAN", "program": "dft", "energy_above_hull_meV_per_atom": 66, "magnetic_order": "ferromagnetic", "kind_of_order_is_decided_in_this_method": false}, "notes_on_the_results": {"notes": ["Electrons, whose edge lies at the zone-boundary point k = (0, 0.5, 1): 280 mₑ in the ab plane and 140 along c, with a harmonic mean of 210. Their density-of-states mass, that of one band with both spins which would hold as many carriers as all their valleys do, is 22.8 mₑ. At the edge's own wavevector, the next band of its spin lies 0.13 eV higher. Among the states within 0.1 eV of the edge, that vertical distance falls to about 0.09 eV. The other spin's edge lies about 1.15 eV higher.", "The valence band comes within 0.02 eV of its top at the zone-boundary point k = (0, 0.5, 1) too.", "Holes, whose edge lies at the zone-boundary point k = (0.5, 0, 0.5): 1600 mₑ in the ab plane and 5200 along c, with a harmonic mean of 2100. Their band comes within 0.02 eV of that edge at the zone-boundary point k = (0, 0.5, 1), where the gap counts as direct. Their density-of-states mass, that of one band with both spins which would hold as many carriers as all their valleys do, is 33.5 mₑ. At the edge's own wavevector, the next band of its spin lies 0.13 eV lower. Among the states within 0.1 eV of the edge, that vertical distance falls to about 0.12 eV. The other spin's edge lies about 4.53 eV lower.", "HSE06 puts the conduction bottom at Γ, so the electrons' masses may differ from these.", "The gap of these bands, 1.23 eV, is well under HSE06's, 3.78, so their edges may be other states than the real ones, or have other shapes.", "The remaining notes are on the crystal's structure and ground state.", "The ground state's moments on plutonium are the spins alone, without the orbital moments that spin–orbit coupling brings. The real moments on plutonium, and their order, may be quite different, or they may vanish.", "The magnetic order is undecided, since the lowest states are too close to rank with confidence.", "A distortion to a lower symmetry strains the crystal by up to 0.5% and shifts atoms by up to 0.06 Å, which is averaged out in the structure that is given."], "on_the_method": {"known_error": "We have no test on magnets or on bands as narrow as its electrons' and holes', whose masses depend strongly on the functional, and whose real carriers often hop as small polarons."}}, "run_times": {"this_property": ["r²SCAN single point with band energies, 4 runs (10 atoms, 6×6×6 k-mesh, spin-polarised): from 1.9 min (bands at 172 k-points) to 3.1 min (bands at 320 k-points) on 16 vCPUs (Intel Xeon), summing to 9.2 min.", "BoltzTraP2, band interpolation and Boltzmann transport (10 atoms, 5 bands, 172 irreducible k-points): 5 s on 4 vCPUs (AMD EPYC).", "Together these used 2.5 vCPU-hours."]}}